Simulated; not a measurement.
{"formula": "Ca3Al2Si2", "space_group": "Immm", "property": "shifts of the vibrations at Γ with pressure", "method": {"name": "harmonic modes at Γ, from force constants by perturbation theory in r²SCAN, in cells with 2% less and more volume, with the shape and atoms relaxed", "program": "The DFT code, with our own scripts for the modes and their slopes", "known_error": "In our only test on a metal, Sb, the slope was nearly twice the measured one, while in 14 insulators without moments, half of 62 measured slopes, all under 10 cm⁻¹ per GPa, were met within 0.4."}, "notes": ["A Grüneisen parameter is −d ln ν/d ln V, and a slope is that times the frequency over the bulk modulus, both at zero pressure and 0 K.", "In our tests, two codes' Grüneisen parameters differed by up to 0.15 for lines above 170 cm⁻¹, and mostly by up to 0.4 for those from 90 to 150, and none under 90 was compared. For a line near 90 cm⁻¹ that pressure softens fast, they were −5.9 and −4.4.", "In our tests on 20 non-magnetic metals in r²SCAN, 1.5 times the k-points along each axis changed the highest line's Grüneisen parameter by 3% or less in 18, and by 10 and 14% in the other two.", "The k-points can move a metal's low modes far: in our tests a denser mesh raised one by half in one metal, and made a large imaginary one real in another."], "caution": "Some of these results are doubtful; see the notes after them.", "structure": {"cell": {"a": 4.084, "b": 4.547, "c": 18.457}, "sites": [["Ca", "2a", 0, 0, 0], ["Ca", "4j", 0.5, 0, 0.1864], ["Al", "4i", 0, 0, 0.4314], ["Si", "4j", 0.5, 0, 0.3562]], "relaxed_in": "r²SCAN", "starting_structure": "a measured one from the Crystallography Open Database"}, "values": {"highest_mode_slope_cm-1_per_GPa": 8.7, "highest_mode_gruneisen_parameter": 1.04, "least_gruneisen_parameter_of_modes_from_50_cm-1": 0.5, "modes": [{"frequency_cm-1": 104, "symmetry": "B3g", "allowed_in": "Raman", "gruneisen_parameter": 0.5, "slope_cm-1_per_GPa": 1.0, "kinetic_energy_and_motion": "Si 45%, Ca 35%, Al 20%"}, {"frequency_cm-1": 113, "symmetry": "B2g", "allowed_in": "Raman", "gruneisen_parameter": 0.6, "slope_cm-1_per_GPa": 1.4, "kinetic_energy_and_motion": "Ca 64%, Si 21%"}, {"frequency_cm-1": 132, "symmetry": "B2u", "allowed_in": "infrared", "gruneisen_parameter": 1.7, "slope_cm-1_per_GPa": 4.4, "kinetic_energy_and_motion": "Ca 77%, Si 16%"}, {"frequency_cm-1": 134, "symmetry": "B3u", "allowed_in": "infrared", "gruneisen_parameter": 1.7, "slope_cm-1_per_GPa": 4.4, "kinetic_energy_and_motion": "Ca 86%"}, {"frequency_cm-1": 136, "symmetry": "B1u", "allowed_in": "infrared", "gruneisen_parameter": 1.8, "slope_cm-1_per_GPa": 4.7, "kinetic_energy_and_motion": "Ca 90%"}, {"frequency_cm-1": 178, "symmetry": "B2g", "allowed_in": "Raman", "gruneisen_parameter": 1.62, "slope_cm-1_per_GPa": 5.6, "kinetic_energy_and_motion": "Ca 35%, Al 35%, Si 29%"}, {"frequency_cm-1": 180, "symmetry": "B3g", "allowed_in": "Raman", "gruneisen_parameter": 1.22, "slope_cm-1_per_GPa": 4.3, "kinetic_energy_and_motion": "Al 53%, Si 43%"}, {"frequency_cm-1": 186, "symmetry": "Ag", "allowed_in": "Raman", "gruneisen_parameter": 1.65, "slope_cm-1_per_GPa": 6.0, "kinetic_energy_and_motion": "Ca 97%"}, {"frequency_cm-1": 194, "symmetry": "B3u", "allowed_in": "infrared", "gruneisen_parameter": 1.68, "slope_cm-1_per_GPa": 6.3, "kinetic_energy_and_motion": "Ca 61%, Si 21%, Al 18%"}, {"frequency_cm-1": 201, "symmetry": "B2u", "allowed_in": "infrared", "gruneisen_parameter": 1.7, "slope_cm-1_per_GPa": 6.7, "kinetic_energy_and_motion": "Si 58%, Ca 42%"}, {"frequency_cm-1": 206, "symmetry": "B1u", "allowed_in": "infrared", "gruneisen_parameter": 1.83, "slope_cm-1_per_GPa": 7.3, "kinetic_energy_and_motion": "Ca 57%, Si 30%"}, {"frequency_cm-1": 212, "symmetry": "B3g", "allowed_in": "Raman", "gruneisen_parameter": 1.7, "slope_cm-1_per_GPa": 7.0, "kinetic_energy_and_motion": "Ca 61%, Al 27%"}, {"frequency_cm-1": 225, "symmetry": "B2u", "allowed_in": "infrared", "gruneisen_parameter": 1.19, "slope_cm-1_per_GPa": 5.2, "kinetic_energy_and_motion": "Al 70%, Ca 28%"}, {"frequency_cm-1": 241, "symmetry": "Ag", "allowed_in": "Raman", "gruneisen_parameter": 1.15, "slope_cm-1_per_GPa": 5.4, "kinetic_energy_and_motion": "Si 86%"}, {"frequency_cm-1": 332, "symmetry": "B1u", "allowed_in": "infrared", "gruneisen_parameter": 0.84, "slope_cm-1_per_GPa": 5.5, "kinetic_energy_and_motion": "Al 59%, Si 41%; stretches Al–Si"}, {"frequency_cm-1": 397, "symmetry": "B3u", "allowed_in": "infrared", "gruneisen_parameter": 1.14, "slope_cm-1_per_GPa": 8.8, "kinetic_energy_and_motion": "Si 51%, Al 48%; stretches Al–Si"}, {"frequency_cm-1": 398, "symmetry": "B2g", "allowed_in": "Raman", "gruneisen_parameter": 1.08, "slope_cm-1_per_GPa": 8.4, "kinetic_energy_and_motion": "Al 50%, Si 49%; stretches Al–Si"}, {"frequency_cm-1": 430, "symmetry": "Ag", "allowed_in": "Raman", "gruneisen_parameter": 1.04, "slope_cm-1_per_GPa": 8.7, "kinetic_energy_and_motion": "Al 86%; stretches Al–Si"}], "bulk_modulus_GPa": 51, "percent_change_of_axes_for_1_percent_of_volume": {"a": 0.25, "b": 0.48, "c": 0.28}}, "ground_state": {"method": "r²SCAN", "program": "dft", "energy_above_hull_meV_per_atom": 6, "magnetic_order": "none"}, "notes_on_the_results": {"notes": ["If it's really a metal, free electrons largely hide the infrared lines.", "A separate calculation of its harmonic spectrum, by frozen waves, found no imaginary mode at its own wavevectors."]}, "run_times": {"this_property": ["r²SCAN relaxation in a fixed cell, 6 runs (7 atoms, 512 k-points): from 9 s (1 step) to 15 s (5 steps) on 16 vCPUs (AMD EPYC), summing to 74 s.", "r²SCAN DFPT Γ-point phonons with their ground state, 3 runs (7 atoms, 512 k-points): 7.0 to 7.8 min each on 16 vCPUs (AMD EPYC), summing to 22 min.", "Together these used 6.3 vCPU-hours."]}}